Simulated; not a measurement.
{"formula": "Cu2ZnSn0.875Ge0.125S4", "space_group": "I-4", "property": "random alloy", "of": {"alloy": "Cu2ZnSn1-xGexS4", "x": 0.125}, "method": {"name": "r²SCAN on a special quasirandom cell of 128 atoms, at 0 K and without the entropy of mixing; the gap is HSE06's without spin–orbit coupling, self-consistent on one k-point, plus what a dense mesh adds in the end members, and with degenerate band edges averaged", "program": "The DFT code, and icet 4.0 for the arrangement", "known_error": "In our tests on 80 compounds of Cu or Ag, HSE06 missed the measured gap by 0.35 eV on average, and was usually too narrow."}, "notes": ["In our tests two codes' mixing energies differed by up to 1.3 meV per atom, which here would be 0.10 eV in the interaction parameter.", "The cell holds only 2 Ge atoms, so it is a rough stand-in for a random alloy, above all for the bowing.", "The distances are means over each shared site's 4 nearest atoms.", "Coordinates of k are in the reciprocal axes of the conventional cell."], "structure": {"cell": {"a": 5.4, "c": 10.788}, "sites": [["Cu", "2a", 0, 0, 0], ["Cu", "2c", 0, 0.5, 0.25], ["Zn", "2b", 0, 0, 0.5], [{"Sn": 0.875, "Ge": 0.125}, "2d", 0, 0.5, 0.75], ["S", "8g", 0.2441, 0.2626, 0.3783]], "relaxed_in": "r²SCAN", "starting_structure": "one between the relaxed Cu2ZnSnS4 and Cu2ZnGeS4, both begun in the structure of Cu2ZnSnS4, which is a measured one from the Crystallography Open Database"}, "values": {"band_gap_eV": 1.37, "band_gap_with_spin_orbit_eV": 1.36, "gap_type": "direct", "valence_top_at": "Γ", "conduction_bottom_at": "Γ", "gaps_to_the_conduction_edge_at_other_points_eV": {"zone-boundary point k = (0.5, 0.5, 0)": 1.75}, "bowing_at_this_x_eV": 0.19, "end_members_gaps_in_this_structure_eV": {"Cu2ZnSnS4": 1.31, "Cu2ZnGeS4": 1.91}, "mixing_energy_meV_per_atom": 1.2, "interaction_parameter_eV_per_shared_site": 0.09, "formation_energy_eV_per_atom": -0.572, "density_g_per_cm3": 4.58, "volume_Å3_per_atom": 19.66, "volume_above_vegards_law_percent": 0.0, "mean_nearest_neighbour_distances_Å": {"Sn–S": 2.44, "Ge–S": 2.27}}, "ground_state": {"method": "r²SCAN", "program": "dft", "energy_above_hull_meV_per_atom": 4}, "notes_on_the_results": {"notes": ["The structure is the supercell's average, in Cu2ZnSnS4's symmetry, and the atoms lie up to 0.15 Å from its sites. A learned potential took the relaxation's first steps, and DFT finished it.", "The formation energy is relative to fcc Cu, hcp Zn, grey Sn, diamond Ge and orthorhombic S₈."]}, "run_times": {"this_property": ["r²SCAN single point, 4 runs (8 atoms): from 7 s (75 k-points, spin-polarised) to 12 s (245 k-points) on 4 vCPUs, summing to 35 s.", "r²SCAN relaxation (8 atoms, 128 k-points, 4 steps): 16 s on 4 vCPUs (Intel Xeon Platinum 8488C).", "r²SCAN single point with band energies, 2 runs (8 atoms, 128 k-points): 10 s (bands at 3 k-points) and 25 s (bands at 126 k-points) on 4 vCPUs (AMD EPYC).", "r²SCAN+SOC single point with band energies (8 atoms, 75 k-points, bands at 8 k-points): 20 s on 4 vCPUs (AMD EPYC).", "The learned potential PET-MAD, first guess at the structure, which DFT may not use (8 atoms): 12 s on 4 vCPUs (AMD EPYC).", "r²SCAN single point, 4 runs (8 atoms): from 11 s (75 k-points, spin-polarised) to 17 s (128 k-points) on 4 vCPUs (AMD EPYC), summing to 54 s.", "r²SCAN relaxation (8 atoms, 75 k-points, 5 steps): 10 s on 4 vCPUs (AMD EPYC).", "r²SCAN relaxation (128 atoms, 2×2×2 k-mesh, 4 steps): 2.5 min on 16 vCPUs (AMD EPYC).", "r²SCAN single point with band energies, 4 runs (8 atoms): from 6 s (75 k-points, bands at 3 k-points) to 15 s (75 k-points, bands at 80 k-points) on 4 vCPUs (AMD EPYC), summing to 35 s.", "r²SCAN single point with band energies (128 atoms, 1 k-point, bands at 2 k-points): 31 s on 16 vCPUs (AMD EPYC).", "The learned potential PET-MAD, relaxations of the shaken end members, with the choice of their supercell (128 atoms): 69 s on 4 vCPUs (AMD EPYC).", "HSE06 single point with band energies, 4 runs (8 atoms, bands at 2 k-points): from 15 s (16 k-points) to 22 s (5×5×5 k-mesh) on 16 vCPUs (AMD EPYC), summing to 73 s.", "icet and the learned potential PET-MAD, search for a special quasirandom structure, and its relaxation to start DFT from (128 atoms): 47 s on 4 vCPUs (AMD EPYC).", "r²SCAN+SOC single point with band energies, 2 runs (8 atoms, 16 k-points, bands at 2 k-points): 17 to 19 s each on 4 vCPUs (AMD EPYC).", "HSE06 single point with unfolded bands (128 atoms, 1 k-point, bands at 2 k-points): 45 min on 32 vCPUs (AMD EPYC).", "Together these used 25 vCPU-hours.", "Of these, the runs added for a random alloy's supercell (methods run: r²SCAN, a learned potential, HSE06, r²SCAN+SOC) used 25 vCPU-hours.", "A calculation may also rest on runs that weren't added for it.", "Its runs, timed or not, include those on its pure end members."]}}